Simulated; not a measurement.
{"formula": "Ag8AuZn2", "space_group": "C2/m", "property": "plasma frequency and Fermi velocity", "method": {"name": "r²SCAN", "program": "The DFT code and BoltzTraP2 26.3.1", "known_error": "In our tests on 28 metals, its plasma frequencies missed the measured ones by 13% in the median and were mostly too high, most of all in the magnets Fe and FeSn, at 1.7 and 2.6 times the measured."}, "notes": ["BoltzTraP2 interpolated the bands from 14946 irreducible k-points. The sums over the Fermi surface are at 300 K, without spin–orbit coupling. The plasma frequency is Drude's, unscreened. All electrons are taken to have one mean free path λ, which isn't calculated. Correlations that make electrons heavier are left out."], "values": {"plasma_frequency_eV": 7.92, "rms_fermi_velocity_1e5_m_per_s": 12.5, "resistivity_times_mean_free_path_1e-16_ohm_m2": 10.2, "lowest_plasma_frequency_eV": 7.36, "highest_plasma_frequency_eV": 8.29, "resistivity_times_mean_free_path_along_best_axis_1e-16_ohm_m2": 9.55, "resistivity_times_mean_free_path_along_worst_axis_1e-16_ohm_m2": 11.5}, "structure": {"cell": {"a": 14.647, "b": 4.031, "c": 6.474, "beta": 105.76}, "sites": [["Ag", "4i", 0.0906, 0, 0.4492], ["Ag", "4i", 0.1832, 0, 0.9099], ["Ag", "4i", 0.2716, 0, 0.3655], ["Ag", "4i", 0.4539, 0, 0.269], ["Au", "2a", 0, 0, 0], ["Zn", "4i", 0.3642, 0, 0.8208]], "relaxed_in": "r²SCAN", "starting_structure": "a calculated one from the Alexandria database"}, "ground_state": {"method": "r²SCAN", "program": "dft", "energy_above_hull_meV_per_atom": 21, "magnetic_order": "none"}, "notes_on_the_results": {"notes": ["The plasma frequency is 8.29 eV at 8° from [10−1], 8.08 along b and 7.36 at 29° from the normal to the ab plane, with a root mean square of 7.92. On their own k-mesh, these sums have 0.26 states per eV and atom at the Fermi level.", "The resistivity times λ is 9.55 × 10⁻¹⁶ Ω m² along [10−1], 9.67 along b and 11.5 at 21° from the normal to the ab plane, with a harmonic mean of 10.2."]}, "run_times": {"this_property": ["r²SCAN single point with band energies, 43 runs (11 atoms, 240 k-points): from 16 s (bands at 121 k-points) to 62 s (bands at 747 k-points) on 16 vCPUs, summing to 19 min.", "BoltzTraP2, band interpolation and Boltzmann transport, 4 runs (11 atoms): from 14 s (5 bands, 121 irreducible k-points) to 47 s (6 bands, 2,570 irreducible k-points) on 4 vCPUs (AMD EPYC), summing to 93 s.", "BoltzTraP2, band interpolation and Boltzmann transport, 2 runs (11 atoms): 2.8 min (7 bands, 7,192 irreducible k-points) and 13 min (6 bands, 14,946 irreducible k-points) on 32 vCPUs.", "Together these used 13 vCPU-hours."]}}